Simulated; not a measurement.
{"title": "AsCl₃(g) → AsCl₂* + Cl*, at two bonded surface atoms (bare Si and bare Si) on otherwise H-covered Si(110)", "sort": "dissociative adsorption", "process": "epitaxy on Si from the vapour, or its doping, pretreatment or contamination", "equation": "AsCl₃(g) → AsCl₂* + Cl*", "surface": "H-covered Si(110): unreconstructed. Each dangling bond bears H, except at the reacting site. The site is two bonded surface atoms (Si and Si), which are bare. What it costs to uncover a site isn't counted. In the equation, * marks a group on the surface.", "molecules": ["arsenic trichloride"], "series": [{"series": "dissociative adsorption, as the reaction changes (crystal: Si; face: (110); cover of the other sites: H; at two bonded surface atoms (bare Si and bare Si))", "what_changes": "the reaction", "here": "AsCl₃(g) → AsCl₂* + Cl*"}, {"series": "dissociative adsorption, as the face changes (reaction: AsCl₃(g) → AsCl₂* + Cl*; crystal: Si; cover of the other sites: H)", "what_changes": "the face", "here": "(110), at two bonded surface atoms (bare Si and bare Si)"}, {"series": "dissociative adsorption, as the crystal changes (reaction: AsCl₃(g) → AsCl₂* + Cl*; face: (110); cover of the other sites: H; site: two bonded surface atoms)", "what_changes": "the crystal", "here": "Si, at two bonded surface atoms (bare Si and bare Si)"}], "method": {"slab": "The slab has 5 atomic layers, and was built at the bulk's r²SCAN+rVV10 lattice constants. Its lowest layer is held, as is the underside's ending of H. The top's reconstruction and cover were chosen, and weren't tested against others. For this record DFT relaxed all but the 24 held atoms of the slab's 82 (Si₆₀H₂₂), in a periodic cell of 11.53 by 10.87 Å at 90° (1.25 nm²) that is 27.5 Å high.", "dft": "Plane-wave PAW DFT in our DFT code, with a cutoff of 510 eV (around which the plane waves fade out), a 2×2 mesh of k-points shifted from Γ by 0.5 and 0.5 of a step, Gaussian smearing of 0.02 eV and a dipole correction. Each gas is one molecule in a box, at the same cutoff. Structures were converged on r²SCAN+rVV10's own forces, to 0.03 eV/Å unless a doubt says otherwise, by our optimiser, in which a learned potential only chooses the next point. Each energy is then a single point with a search for lower electronic states, magnetic ones included. The values in HSE06-D3(BJ), rev-vdW-DF2 and RPBE are such single points on r²SCAN+rVV10's structures, and not those methods' own minima or saddles. RPBE has no dispersion term, so can put a state that dispersion binds, as it does a large adsorbed molecule, far too high.", "search": "Paths were searched with the potential PET-MAD (PET-MAD-S 1.6, learned from r²SCAN without spin), with D3(BJ) added. From 2 choices of reacting atoms it relaxed 112 poses with the bonds half made, tried to climb from 16 of them to saddles, and drove the bonds from 10 other starts, and found 8 paths, repeats included. 2 of the lowest paths were then tried in DFT. The record gives one that runs downhill from the gas if there is one, and otherwise the lowest, preferring those without side reactions. A lower path, or another reaction altogether, may exist. Any barrier between the gas and the path's start wasn't searched for in DFT.", "clusters": "A value “on a cluster” is the slab's in HSE06-D3(BJ), plus the named method's less HSE06-D3(BJ)'s on H12AsCl3Si6, which is cut from each structure around the reacting atoms, with H on its 10 cut bonds. A gas is its own cluster. Those runs are our DFT code's, all-electron and scalar-relativistic, with the functionals in x2c-TZVPPall with added diffuse functions, and with no counterpoise correction. CCSD(T) is on restricted Hartree–Fock orbitals, with a frozen core and frozen natural orbitals, in x2c-TZVPPall, and MP2 adds the step to x2c-QZVPPall with diffuse functions, without extrapolating. Whatever the cluster leaves out, such as most of a molecule's binding by dispersion, stays the hybrid's. As a test of the cut, the change from r²SCAN+rVV10 to HSE06-D3(BJ) in the reaction energy differs by 0.08 eV between cluster and slab, or 2% of that value.", "zero_point_terms": "They are harmonic, from the vibrations of 12 atoms at and around the reacting bonds, with all the others held. Each is for r²SCAN+rVV10's own states, and needn't suit a method whose value is between others.", "warnings": "The optimiser's points go through the program's interface for dynamics, which can warn of a trajectory's energy whenever the search jumps to an unrelated structure. A real change of electronic state at a given structure shows against its single point, and is then listed as a doubt."}, "known_errors": ["This sort of step missed our check against measurements. Against 3 measured activation energies of hydrides' and HCl's sticking on Si(001) and Ge(001), with zero-point terms added and the lowest of our mechanisms for each, r²SCAN+rVV10 was off by 0.33 eV on average (98% of their mean size), and too low in each. On the same structures the error was 0.26 eV (77%) in HSE06-D3(BJ), 0.21 eV (62%) in rev-vdW-DF2, 0.19 eV (57%) in RPBE. An apparent activation energy of sticking is only a rough measure of the saddle's energy from the gas.", "In 94 random steps of this kind, a second search with two to four times the tries found a path more than 0.1 eV lower, or one with no barrier, in 6, where barriers averaged 1.0 eV. Six slower ones hadn't ended, and neither search can find a mechanism that wasn't among its routes.", "On our structures, mostly of non-metals, VASP's single points repeated 133 of r²SCAN+rVV10's barriers to 0.008 eV on average (1% of their mean size), and 159 reaction energies to 0.012 eV (1%). A finer k-mesh moved such values by under 0.01 eV on average (under 1%), and by 0.17 eV at most.", "Energies are electronic ones, extrapolated to no smearing, with no zero-point, thermal or entropy terms and no spin–orbit coupling. They hold for this slab and coverage, and the slab's size wasn't varied for this case."], "reacting_bonds": {"site_and_mechanism": "AsCl₂ goes to a surface Si atom and Cl to the other", "bonds_to_form": ["As83–Si2", "Cl84–Si5"], "bonds_to_break": ["As83–Cl84"]}, "outcome": "No barrier was found along this path. DFT followed it downhill to the reacted state. It starts 0.30 eV below the reactants apart, with the gas's nearest atom 3.4 Å from one of the surface's. The gas can also stay whole, as the adsorbed complex, and the barrier from that is unknown.", "values": [{"quantity": "barrier from the path's start to its end", "definition": "No saddle was found, in r²SCAN+rVV10. The other methods didn't test that.", "eV": {"r²SCAN+rVV10": 0.0}}, {"quantity": "adsorption energy", "definition": "The energy of the adsorbed complex less that of the reactants apart. It's negative where the gas binds, before it reacts. Only places near the reacting sites were searched.", "eV": {"r²SCAN+rVV10": -0.54, "CCSD(T) on a cluster": -0.53, "HSE06-D3(BJ)": -0.72, "rev-vdW-DF2": -0.54, "RPBE": 0.18, "ωB97M-V on a cluster": -0.5}, "agreement": "The slab's 3 methods with dispersion agree on the sign, and span 0.18 eV, or 33% of r²SCAN+rVV10's value. RPBE, without dispersion, has the opposite sign to r²SCAN+rVV10.", "zero_point_term_to_add_eV": {"r²SCAN+rVV10": 0.01}}, {"quantity": "reaction energy", "definition": "The energy of the path's end less that of the reactants apart. It's negative where the step releases energy. The product is the minimum in which this path ends, and may not be the lowest.", "eV": {"r²SCAN+rVV10": -3.14, "CCSD(T) on a cluster": -3.34, "HSE06-D3(BJ)": -3.34, "rev-vdW-DF2": -2.87, "RPBE": -1.88, "ωB97M-V on a cluster": -3.31}, "agreement": "The slab's 3 methods with dispersion agree on the sign, and span 0.47 eV, or 15% of r²SCAN+rVV10's value. RPBE, without dispersion, has the same sign as r²SCAN+rVV10.", "zero_point_term_to_add_eV": {"r²SCAN+rVV10": 0.05}}], "notes": ["HSE06-D3(BJ)'s values, and those on a cluster that build on them, are less sure, since the program warned of the adsorbed complex (dispersion reference change)."], "states": {"about": "All of these are r²SCAN+rVV10's, unless a key names another method. An atom's number is its place in the cell, and a bonded neighbour is any atom within about 1.3 times the sum of the covalent radii, which at a saddle can be a mere contact. Energies count from the surface before the step, with any arriving gas far away. Stiff vibrations are the harmonic ones above 1300 cm⁻¹, of the atoms around the reacting bonds alone. Bader's charges are left out where their basins were doubtful, and on a slab with covalent bonds between like atoms, where their signs can mislead. Löwdin's are on another scale, and are too positive by the electrons that their orbitals miss, as their mean shows. A slab's gap and edges are those of the whole thin slab at its k-points, surface states and underside included, so they aren't the material's own. Those points omit Γ, so they can overstate even the slab's gap, and serve only to compare states. Where a molecule has no bound empty level, its LUMO is a state of its box. The dipole is the whole cell's, and is positive where its positive end is on top.", "in_order": [{"state": "the surface before the step", "is": "a minimum", "stiff_vibrations_per_cm": [2136, 2160], "bonded_neighbours_Å": {"Si2": "Si5 2.28, Si4 2.37, Si14 2.41", "Si5": "Si2 2.28, Si17 2.32, Si3 2.34"}, "loewdin_charges_e": {"Si2": -0.14, "Si5": 0.22, "mean of all atoms": 0.04}, "gap_eV": {"r²SCAN+rVV10": 1.0, "HSE06-D3(BJ)": 1.41}, "band_edges_from_the_vacuum_eV": {"r²SCAN+rVV10": {"highest_filled": -5.14, "lowest_empty": -4.15}, "HSE06-D3(BJ)": {"highest_filled": -5.35, "lowest_empty": -3.94}}, "dipole_e_Å": -0.07}, {"state": "the arriving gas", "is": "a molecule of AsCl₃", "lengths_Å": {"As83–Cl84": 2.18}, "bonded_neighbours_Å": {"As83": "Cl84 2.18, Cl85 2.18, Cl86 2.18", "Cl84": "As83 2.18"}, "loewdin_charges_e": {"As83": 0.83, "Cl84": -0.2, "mean of all atoms": 0.06}, "homo_lumo_gap_eV": {"r²SCAN+rVV10": 5.17, "HSE06-D3(BJ)": 5.93}}, {"state": "the adsorbed complex", "is": "a minimum off the path, the lowest that was found with the gas whole, which may lie at another site", "energy_eV": -0.54, "lengths_Å": {"As83–Cl84": 2.2, "As83–Si2": 3.03, "As83–H81": 2.66}, "stiff_vibrations_per_cm": [2156, 2180], "bonded_neighbours_Å": {"Si2": "Si5 2.27, Si4 2.36, Si14 2.39", "H81": "Si11 1.50", "As83": "Cl85 2.19, Cl84 2.20, Cl86 2.26", "Cl84": "As83 2.20"}, "loewdin_charges_e": {"Si2": -0.12, "H81": -0.06, "As83": 0.76, "Cl84": -0.22, "mean of all atoms": 0.04}, "gap_eV": {"r²SCAN+rVV10": 0.83, "HSE06-D3(BJ)": 1.22}, "dipole_e_Å": -0.7}, {"state": "the path's start", "is": "no minimum, but the point from which DFT's free relaxation began, as the potential's search placed it", "energy_eV": -0.3, "lengths_Å": {"As83–Si2": 3.93, "Cl84–Si5": 4.75, "As83–Cl84": 2.18}}, {"state": "the path's end", "is": "a minimum", "energy_eV": -3.14, "lengths_Å": {"As83–Si2": 2.48, "Cl84–Si5": 2.08, "As83–Cl84": 4.5}, "stiff_vibrations_per_cm": [2173, 2184], "bonded_neighbours_Å": {"Si2": "Si5 2.35, Si4 2.35, Si14 2.36, As83 2.48", "Si5": "Cl84 2.08, Si3 2.35, Si2 2.35, Si17 2.36", "As83": "Cl85 2.20, Cl86 2.20, Si2 2.48", "Cl84": "Si5 2.08"}, "loewdin_charges_e": {"Si2": 0.05, "Si5": 0.37, "As83": 0.52, "Cl84": -0.23, "mean of all atoms": 0.04}, "gap_eV": {"r²SCAN+rVV10": 2.03, "HSE06-D3(BJ)": 2.47}, "dipole_e_Å": -0.36}]}, "structures": {"about": "Positions in Å of the reacting groups and the atoms that hold them, with the vacuum along +z. The slab is periodic in its plane, so two bonded atoms may be printed a cell apart. The minima and saddles are r²SCAN+rVV10's.", "the path's start": "Si2 3.75 1.15 15.23; Si3 7.64 1.33 14.83; Si4 1.95 2.67 14.89; Si5 5.56 2.34 14.49; Si14 3.90 0.06 13.07; Si17 5.74 4.11 12.98; As83 5.09 0.07 18.76; Cl84 5.30 2.20 19.23; Cl85 6.18 -0.75 20.47; Cl86 3.06 -0.25 19.47", "the path's end": "Si2 3.84 1.35 14.92; Si3 7.72 1.34 14.87; Si4 1.91 2.70 14.91; Si5 5.78 2.66 14.88; Si14 3.85 -0.01 12.98; Si17 5.76 4.07 12.98; As83 3.80 -0.12 16.92; Cl84 5.77 3.90 16.55; Cl85 5.55 0.67 17.98; Cl86 2.23 0.97 18.01"}, "run_times": ["relaxations with the learned potential PET-MAD and D3(BJ) (82 atoms): 29 s on 8 vCPUs (AMD EPYC).", "search for the step's paths with the learned potential PET-MAD and D3(BJ) (86 atoms): 1,434 s on 16 vCPUs (AMD EPYC).", "r²SCAN+rVV10 relaxation in our DFT code, with the learned potential PET-MAD choosing the steps, 4 runs (82 to 86 atoms): 39 to 177 s each on 16 vCPUs (AMD EPYC).", "r²SCAN+rVV10 single point in our DFT code, with a search for lower electronic states, 6 runs (82 to 86 atoms): 60 to 167 s each on 16 vCPUs (AMD EPYC, Intel Xeon).", "r²SCAN+rVV10 relaxation of a molecule in our DFT code, with the learned potential PET-MAD choosing the steps (4 atoms): 27 s on 8 vCPUs (AMD EPYC).", "r²SCAN+rVV10 single point of a molecule in our DFT code, with a search for lower electronic states (4 atoms): 27 s on 8 vCPUs (AMD EPYC).", "r²SCAN+rVV10 search for saddles and their ends in our DFT code, with the learned potential PET-MAD choosing the steps (86 atoms): 1,052 s on 16 vCPUs (AMD EPYC).", "rev-vdW-DF2 single point of a molecule in our DFT code, with a search for lower electronic states (4 atoms): 19 s on 8 vCPUs (AMD EPYC).", "RPBE single point of a molecule in our DFT code, with a search for lower electronic states (4 atoms): 6 s on 8 vCPUs (AMD EPYC).", "HSE06-D3(BJ) single point of a molecule in our DFT code, with a search for lower electronic states (4 atoms): 12 s on 8 vCPUs (AMD EPYC).", "rev-vdW-DF2 single point in our DFT code, with a search for lower electronic states (82 atoms): 45 s on 16 vCPUs (AMD EPYC).", "RPBE single point in our DFT code, with a search for lower electronic states (82 atoms): 38 s on 16 vCPUs (AMD EPYC).", "HSE06-D3(BJ) single point in our DFT code, with a search for lower electronic states (82 atoms): 13 s on one H200.", "rev-vdW-DF2 single points on 2 structures in our DFT code, with a search for lower electronic states (86 atoms): 147 s on 16 vCPUs (AMD EPYC).", "RPBE single points on 2 structures in our DFT code, with a search for lower electronic states (86 atoms): 143 s on 16 vCPUs (AMD EPYC).", "HSE06-D3(BJ) single points on 2 structures in our DFT code, with a search for lower electronic states (86 atoms): 30 s on one H200.", "r²SCAN+rVV10 force constants by finite differences in our DFT code, 3 runs (82 to 86 atoms): 237 to 755 s each on 16 vCPUs (AMD EPYC).", "r²SCAN+rVV10 force constants by finite differences in our DFT code (4 atoms): 64 s on 8 vCPUs (AMD EPYC).", "single points of a molecule or a capped cluster in HSE06-D3(BJ), ωB97M-V, r²SCAN+rVV10, in a triple-zeta basis, in our DFT code, 4 runs (4 to 22 atoms): 5 to 43 s each on 8 vCPUs (AMD EPYC).", "CCSD(T) of a molecule or a capped cluster in a triple-zeta basis, with MP2 in a quadruple-zeta one, in our DFT code (18 atoms): 57 s on 16 vCPUs (AMD EPYC).", "CCSD(T) of a molecule or a capped cluster in a triple-zeta basis, with MP2 in a quadruple-zeta one, in our DFT code (4 atoms): 18 s on 8 vCPUs (AMD EPYC).", "CCSD(T) of a molecule or a capped cluster in a triple-zeta basis, with MP2 in a quadruple-zeta one, in our DFT code, 2 runs (22 atoms): 136 to 154 s each on 32 vCPUs (AMD EPYC)."]}